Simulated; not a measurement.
{"formula": "Cu2MgSiTe3S", "space_group": "Cm", "property": "effective masses", "method": {"name": "r²SCAN+rVV10 without spin–orbit coupling or phonons, as the bare bands' conductivity masses, averaged over each edge's carriers at 300 K", "program": "The DFT code and BoltzTraP2 26.3.1", "known_error": "In our tests against HSE06 with spin–orbit coupling, r²SCAN's mean masses were 8% off for the electrons of 12 semiconductors and 13% off for the holes of nine, which were mostly too light."}, "notes": ["A carrier's mass is the harmonic mean over directions.", "The distance to the next band is the least at one k-point, among the states within 0.1 eV of the edge.", "Spin–orbit coupling on its heavy atoms can change the masses markedly.", "Coordinates of k are in the reciprocal axes of the conventional cell.", "The remaining notes are on the crystal's structure and ground state.", "r²SCAN+rVV10 puts Cu's and Ag's filled d levels too high, so such a compound's gap is typically 0.6 to 1.1 eV too narrow, and can close."], "structure": {"cell": {"a": 8.384, "b": 8.391, "c": 6.968, "beta": 125.8}, "sites": [["Cu", "4b", 0, 0.225, 0], ["Mg", "2a", 0.4545, 0, 0.4455], ["Si", "2a", 0.0048, 0, 0.4664], ["Te", "2a", 0.6314, 0, 0.2041], ["Te", "4b", 0.1253, 0.2365, 0.7413], ["S", "2a", 0.0916, 0, 0.2256]], "relaxed_in": "r²SCAN+rVV10", "starting_structure": "a calculated one from the Open Quantum Materials Database"}, "values": {"electron_mass_mₑ": 0.4, "electron_masses_by_direction_mₑ": {"at 17° from a": 0.31, "along b": 0.41, "at 17° from the normal to the ab plane": 0.52}, "electron_density_of_states_mass_mₑ": 0.45, "effective_density_of_conduction_states_at_300_K_per_cm3": 7.6e+18, "conduction_bottom_at": "zone-boundary point k = (1, 0, −0.5)", "distance_to_the_next_conduction_band_eV": 0.38, "hole_mass_mₑ": 0.58, "hole_masses_by_direction_mₑ": {"at 11° from the normal to the bc plane": 0.25, "at 11° from c": 1.2, "along b": 2.3}, "hole_density_of_states_mass_mₑ": 0.93, "effective_density_of_valence_states_at_300_K_per_cm3": 2.2e+19, "valence_top_at": "Γ", "distance_to_the_next_valence_band_eV": 0.03}, "ground_state": {"method": "r²SCAN+rVV10", "program": "dft", "energy_above_hull_meV_per_atom": 87, "magnetic_order": "none"}, "run_times": {"this_property": ["r²SCAN+rVV10 single point with band energies, 2 runs (8 atoms, 60 k-points): 13 s (bands at 14 k-points) and 23 s (bands at 72 k-points) on 4 vCPUs (AMD EPYC).", "r²SCAN+rVV10 single point with band energies, 4 runs (8 atoms, 60 k-points): from 13 s (bands at 320 k-points) to 21 s (bands at 270 k-points) on 16 vCPUs (AMD EPYC), summing to 66 s.", "BoltzTraP2, band interpolation and Boltzmann transport (8 atoms, 5 bands, 608 irreducible k-points): 35 s on 4 vCPUs (AMD EPYC).", "Together these used 22 vCPU-minutes."]}}